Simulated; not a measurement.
{"formula": "C30H28F4N12O6", "space_group": "P-1", "property": "refractive index and optical absorption", "method": {"name": "r²SCAN+rVV10 by independent particles, moved to HSE06's gap, without excitons, local fields, phonons or spin–orbit coupling", "program": "dft", "known_error": "In our tests on three crystals of molecules or rare-gas atoms the refractive index was 6 to 9% too high, partly because their relaxed cells are denser than the measured ones."}, "notes": ["Local fields, which are strong in a molecule or a molecular ion, would lower the index most along its bonds, and can halve the birefringence, though they hardly changed a carbonate's.", "The onsets rest on HSE06's gap, which is too narrow in such crystals, and leave out excitons, which lower a real edge and so take back much of that error, or reverse it. In our two tests, that gap lay 0.3 and 0.4 eV above the measured edge of absorption.", "Coordinates of k are in the reciprocal axes of the conventional cell.", "The remaining notes are on the crystal's structure and ground state.", "In a crystal of molecules, the gap in r²SCAN+rVV10 was typically 35 to 45% narrower than by G₀W₀ in our tests."], "caution": "Some of these results are doubtful; see the notes after them.", "structure": {"cell": {"a": 8.339, "b": 9.754, "c": 10.403, "alpha": 76.1, "beta": 86.17, "gamma": 75.84}, "sites": [["C", "2i", 0.0068, 0.1316, 0.1236], ["C", "2i", 0.0429, 0.6502, 0.6298], ["C", "2i", 0.0804, 0.5467, 0.7482], ["C", "2i", 0.1187, 0.193, 0.8932], ["C", "2i", 0.1226, 0.6184, 0.5161], ["C", "2i", 0.1916, 0.9429, 0.197], ["C", "2i", 0.1942, 0.4135, 0.755], ["C", "2i", 0.2258, 0.303, 0.8876], ["C", "2i", 0.2374, 0.4896, 0.5164], ["C", "2i", 0.2679, 0.3891, 0.636], ["C", "2i", 0.3033, 0.9776, 0.6008], ["C", "2i", 0.3303, 0.5458, 0.1552], ["C", "2i", 0.4022, 0.6817, 0.9833], ["C", "2i", 0.4072, 0.2174, 0.9109], ["C", "2i", 0.4207, 0.005, 0.4896], ["H", "2i", 0.0449, 0.2465, 0.3751], ["H", "2i", -0.0074, 0.2531, 0.866], ["H", "2i", 0.0194, 0.5692, 0.8387], ["H", "2i", 0.0987, 0.7771, 0.8894], ["H", "2i", 0.0703, 0.9887, 0.6359], ["H", "2i", 0.1667, 0.122, 0.8258], ["H", "2i", 0.217, 0.4563, 0.9838], ["H", "2i", 0.2617, 0.8472, 0.2631], ["H", "2i", 0.2692, 0.4688, 0.2189], ["H", "2i", 0.3024, 0.4673, 0.4276], ["H", "2i", 0.3729, 0.035, 0.3897], ["H", "2i", 0.4149, 0.1436, 0.0083], ["H", "2i", 0.4143, 0.7455, 0.8842], ["H", "2i", 0.4499, 0.153, 0.8379], ["O", "2i", 0.151, 0.0029, 0.558], ["O", "2i", 0.1708, 0.3701, 0.9933], ["O", "2i", 0.3432, 0.9375, 0.7174], ["N", "2i", 0.0525, 0.0313, 0.2338], ["N", "2i", 0.1125, 0.1035, 0.0255], ["N", "2i", 0.2327, 0.9825, 0.0712], ["N", "2i", 0.305, 0.5899, 0.0225], ["N", "2i", 0.4354, 0.6044, 0.1998], ["N", "2i", 0.4808, 0.6909, 0.0878], ["F", "2i", 0.0861, 0.7151, 0.3994], ["F", "2i", 0.3747, 0.2614, 0.6331]], "relaxed_in": "r²SCAN+rVV10", "starting_structure": "a measured one from the Crystallography Open Database"}, "values": {"refractive_index_at_long_wavelengths": 1.66, "electronic_permittivity": 2.77, "refractive_index_at_589_nm": 1.69, "refractive_index_at_589_nm_by_polarisation": {"at 29° from b": 1.59, "at 39° from a": 1.7, "at 29° from c": 1.79}, "birefringence_at_long_wavelengths": 0.178, "birefringence_at_589_nm": 0.193, "abbe_number": 32, "onset_of_direct_absorption_at_1_per_μm_eV": 4.14, "onset_above_band_gap_eV": 0.21, "onset_of_direct_absorption_at_10_per_μm_eV": 5.19, "direct_absorption_at_589_nm_per_μm": 0, "efficiency_of_an_ideal_solar_cell_0.5_μm_thick_by_direct_absorption_percent": 0.0}, "ground_state": {"method": "r²SCAN+rVV10", "program": "dft", "energy_above_hull_meV_per_atom": 298, "magnetic_order": "none"}, "notes_on_the_results": {"notes": ["Every transition is moved up by 0.92 eV, which makes the least direct gap 3.96 eV, as in HSE06. The band gap in HSE06 is 3.93 eV, and without phonons nothing is absorbed between the two.", "The transition across r²SCAN+rVV10's least direct gap, at the zone-boundary point k = (0, 0.5, 0.5), is forbidden or nearly so: its Kane energy 2|p|²/m is under 0.01 eV. The first transition at that point whose mean Kane energy is 1 eV or more lies 1.63 eV higher.", "Some polarisation reaches 1 per μm at 4.11 eV, but from 4.20 to 4.48 eV none does, and only at 5.55 eV do they all. The first polarisation lies at 51° from a and the last at 30° from b, 54° apart. In between, the strongest absorption falls back to 0.00 per μm, at 4.32 eV.", "Up to 11 eV, the mean ε₂, smoothed by 0.1 eV, has peaks of 2.9 at 5.9 eV, 2.8 at 6.7 eV, 2.4 at 7.7 eV and 1.4 at 8.8 eV.", "A weaker band lies below the main absorption, and the onset at 1 per μm may be either's."]}, "run_times": {"this_property": ["HSE06 single point with band energies (80 atoms, 8 k-points, bands at 4 k-points): 22 s on 32 vCPUs (AMD EPYC).", "r²SCAN+rVV10 single point with independent-particle optics (80 atoms, 24 k-points, 12-point k-mesh for the optics, 329 bands, k·p interpolation between the k-points): 92 s on 16 vCPUs (Intel Xeon).", "r²SCAN+rVV10 single point with independent-particle optics (80 atoms, 24 k-points, 1 k-point for the optics, 112 empty bands): 48 s on 16 vCPUs (Intel Xeon).", "Together these used 49 vCPU-minutes."]}}